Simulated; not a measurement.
{"material": "amorphous SiO₂/largely crystalline HfO₂ with an oxide layer of 75% V and 25% Ta", "family": "dipole layers between amorphous silica and largely crystalline hafnia", "design": {"dopant": "Ta", "codopant": "V", "share": 75}, "added_cations_1e14_per_cm2": {"Ta": 1.81, "V": 5.44}, "method": "Learned potentials made this structure. NEP89 quenched the two films, and PET-MAD relaxed them, and then, with every mass set to 25 u, melted the middle of the stack at 5000 K, held it at 3200 K for 4.5 ps, cooled it to 1400 K in 9 ps and then to 100 K, and relaxed it. r²SCAN at 500 eV (PAW, Γ point, dipole correction) then relaxed it for up to 12 steps, towards 0.12 eV/Å. Atoms tagged 0 stayed where the potentials put them, and those tagged 2 moved as one body. The undoped stacks' and crystalline oxides' values were calculated beforehand in the DFT code, with the same PAW files. A threshold shift is the vacuum step of a blank, which is the same stack with a layer of HfO₂, less this stack's.", "check_against_measurements": "This method missed its check: for six elements, differences between mean shifts were 0.32 V off, where 0.25 was allowed and predicting no change gives 0.44. That supports a large change's direction, and not its size. The other quantities are unchecked. No measured shift was compared for V.", "limits": "There is no silicon channel, gate metal or fixed charge, and the layer was put at the interface by hand. The potentials have no explicit long-range electrostatics. PET-MAD's energies favour large dipoles more than r²SCAN's do, so it probably exaggerates differences between layers. The slab's free faces can set its gap. The melt's height is fixed by an assumed volume for each oxide, which the added thickness mostly repeats.", "note": "This is one small glass. Its step scatters from glass to glass by 0.6 to 1.2 V, depending on the layer, so only the mean of many is a prediction. A state's shares are as the DFT code divides it among the atoms, and another division would give other shares.", "zero_of_the_shifts": "The blank only adds HfO₂ to HfO₂, which should shift nothing, yet its vacuum step lies 0.26 ± 0.05 V from that of the stack with no layer, for an unknown cause. So the zero of these shifts is unsure by about that much, and those from the blank were mostly more negative than the measured ones.", "threshold_shift_of_all_cells_V": {"mean": -0.383, "standard_error": 0.068, "cells": 124, "mean_from_the_stack_with_no_layer": -0.123}, "r2SCAN": {"vacuum_step_hafnia_less_silica_eV": -0.929, "slab_gap_eV": 2.031, "highest_filled_state_shares": {"Si": 0.0, "O": 0.95, "Hf": 0.05, "Ta": 0.0, "V": 0.0}, "lowest_empty_state_shares": {"Si": 0.01, "O": 0.23, "Hf": 0.01, "Ta": 0.0, "V": 0.74}, "threshold_shift_V": -0.855, "largest_force_left_eV_per_angstrom": 0.088, "dopants": {"Ta": {"effective_coordination_number": 4.8, "oxygen_bond_angstrom": 1.932, "share_of_its_oxygens_on_Si": 0.3, "share_of_its_oxygens_on_Hf": 0.6}, "V": {"effective_coordination_number": 3.8, "oxygen_bond_angstrom": 1.715, "share_of_its_oxygens_on_Si": 0.14, "share_of_its_oxygens_on_Hf": 0.55}}, "Si_O_Si_bridges": 45, "oxygens_on_one_Si": 6, "O_O_bonds": 0}, "structure_from_the_learned_potentials": {"cell_angstrom": [10.5, 10.5, 30.0], "elements": "Si Si Si O O Si O Si O O O O O Si O Si O Si O O O Si O O Si O O O O O Si Si Si O Si Si O Si O O O O Si O Si O O O O O Si Si O O O Si Si O O O Si O O Si O O O O O O O O O O Hf O Hf Hf Hf O O Hf O O O O O O Hf Hf O Hf Hf O O Hf Hf O O Hf Hf Hf O O O Hf O Hf O Hf Hf O O O O O Hf O O Hf O O O O O O O O O O Hf O O O O O Hf O O Hf O O O Hf Ta O O O O O V V O O O O O O V Ta O O O O O O V V O O V O", "tags": "0111111110000101010111011111001000110011111001111100000000010000100101112111222211211221122121221212212121112212111211221111212112112221212222211111111111111111111111111111", "positions_angstrom": [[6.223, 4.49, 6.61], [5.905, 4.24, 9.703], [8.37, 2.742, 10.747], [4.392, 4.783, 13.584], [8.528, 7.918, 12.746], [1.319, 5.843, 10.803], [0.962, 4.987, 9.474], [10.078, 7.596, 12.438], [10.47, 6.185, 11.692], [4.187, 0.811, 5.96], [7.568, 8.087, 6.061], [6.368, 3.982, 8.138], [7.666, 4.291, 5.862], [4.445, 8.488, 12.331], [9.73, 7.758, 7.542], [4.383, 2.233, 11.488], [4.166, 2.169, 8.154], [4.588, 3.308, 14.241], [9.373, 4.705, 7.797], [8.85, 2.345, 12.261], [3.177, 2.834, 14.925], [2.424, 0.316, 12.232], [4.89, 8.663, 6.415], [9.114, 1.563, 15.289], [7.239, 8.435, 11.909], [7.058, 7.182, 10.899], [7.121, 9.774, 10.972], [4.695, 3.464, 10.486], [3.679, 10.112, 8.253], [10.27, 10.38, 7.27], [7.389, 10.488, 9.517], [9.988, 9.17, 8.284], [6.169, 7.696, 6.87], [6.127, 0.39, 8.435], [5.803, 7.276, 9.894], [3.147, 5.683, 13.089], [9.416, 6.224, 5.513], [9.2, 7.764, 6.008], [9.714, 3.298, 10.093], [8.848, 10.358, 13.558], [3.624, 9.835, 12.807], [0.048, 8.755, 11.401], [1.345, 8.766, 10.419], [8.571, 9.499, 8.961], [10.389, 3.931, 8.809], [4.689, 8.202, 10.697], [7.961, 1.442, 9.904], [7.207, 3.867, 10.626], [1.992, 7.289, 10.442], [5.637, 3.298, 15.491], [9.216, 4.729, 6.166], [3.746, 9.859, 6.633], [6.428, 7.874, 8.494], [5.076, 3.48, 6.005], [2.205, 9.547, 6.092], [0.645, 10.102, 5.937], [0.906, 2.618, 6.267], [0.977, 9.071, 8.904], [0.717, 1.18, 5.465], [5.323, 5.756, 9.69], [3.995, 2.358, 6.534], [5.842, 6.102, 6.572], [2.51, 2.918, 6.141], [4.596, 0.791, 8.916], [4.729, 0.942, 10.523], [0.59, 2.769, 7.887], [10.373, 3.712, 5.59], [2.177, 10.065, 10.826], [10.183, 8.895, 5.242], [4.743, 1.203, 17.433], [5.103, 2.411, 12.947], [2.471, 5.132, 11.705], [9.76, 4.646, 22.936], [6.224, 0.382, 19.435], [7.991, 4.422, 18.692], [3.232, 6.13, 18.497], [1.012, 0.511, 23.229], [6.26, 8.419, 24.326], [2.756, 3.172, 24.328], [6.26, 9.893, 22.937], [6.365, 5.705, 19.072], [9.741, 2.051, 20.609], [6.26, 1.92, 22.744], [7.975, 3.043, 17.2], [1.077, 0.726, 21.1], [4.508, 1.876, 24.701], [1.01, 1.881, 24.701], [2.776, 3.715, 19.191], [6.214, 2.08, 20.616], [9.76, 3.174, 24.329], [2.762, 9.896, 22.943], [9.703, 7.114, 20.584], [6.257, 3.171, 24.328], [10.032, 3.178, 18.725], [1.01, 7.129, 24.702], [9.763, 8.423, 24.33], [7.993, 10.17, 15.361], [2.76, 1.923, 22.743], [4.726, 6.053, 21.007], [4.51, 0.509, 23.228], [4.508, 5.757, 23.222], [7.988, 9.914, 19.443], [6.263, 7.169, 22.739], [6.631, 8.228, 18.758], [8.006, 1.876, 24.7], [9.59, 1.688, 17.31], [0.403, 7.676, 13.852], [2.758, 2.234, 20.671], [8.011, 7.126, 24.695], [1.009, 5.762, 23.226], [6.468, 7.091, 20.612], [1.006, 4.323, 24.755], [8.015, 5.949, 21.1], [0.902, 3.267, 20.838], [0.478, 2.958, 14.241], [4.509, 4.317, 24.75], [0.945, 4.644, 19.347], [0.861, 5.92, 20.914], [9.766, 1.925, 22.745], [2.761, 8.421, 24.328], [1.344, 9.187, 18.236], [5.265, 6.633, 16.612], [6.386, 0.79, 15.249], [8.06, 0.757, 21.092], [8.008, 4.318, 24.751], [4.575, 3.335, 20.963], [9.762, 9.896, 22.942], [8.016, 8.506, 20.872], [8.024, 3.209, 20.399], [6.259, 4.643, 22.936], [4.291, 10.428, 18.944], [2.536, 0.89, 19.133], [4.512, 7.124, 24.695], [2.759, 7.172, 22.742], [9.771, 7.175, 22.742], [4.411, 0.843, 20.989], [8.009, 5.758, 23.224], [9.319, 8.363, 18.677], [2.757, 4.645, 22.94], [8.01, 0.507, 23.228], [4.512, 9.566, 24.753], [8.009, 9.568, 24.754], [1.012, 9.571, 24.758], [4.559, 4.726, 19.489], [9.901, 1.431, 13.536], [3.071, 9.132, 20.254], [9.861, 5.483, 14.746], [3.656, 7.21, 12.934], [2.858, 1.859, 11.923], [2.612, 7.27, 16.037], [6.803, 7.228, 17.213], [1.59, 9.78, 19.986], [1.238, 4.514, 16.539], [4.071, 8.823, 17.775], [9.885, 9.922, 16.423], [7.356, 8.372, 16.073], [7.864, 5.973, 17.094], [9.687, 0.626, 19.102], [10.449, 8.654, 17.412], [6.26, 1.96, 16.718], [0.132, 7.184, 16.622], [9.631, 5.67, 19.068], [5.97, 8.578, 12.939], [1.035, 0.498, 13.072], [1.969, 5.495, 14.182], [7.76, 0.514, 17.349], [3.69, 7.232, 17.235], [1.545, 3.151, 15.595], [1.021, 1.886, 16.602], [0.479, 8.733, 20.679], [0.64, 6.342, 15.024], [5.959, 3.214, 18.779]]}, "structure_after_r2SCAN": {"cell_angstrom": [10.5, 10.5, 30.0], "elements": "Si Si Si O O Si O Si O O O O O Si O Si O Si O O O Si O O Si O O O O O Si Si Si O Si Si O Si O O O O Si O Si O O O O O Si Si O O O Si Si O O O Si O O Si O O O O O O O O O O Hf O Hf Hf Hf O O Hf O O O O O O Hf Hf O Hf Hf O O Hf Hf O O Hf Hf Hf O O O Hf O Hf O Hf Hf O O O O O Hf O O Hf O O O O O O O O O O Hf O O O O O Hf O O Hf O O O Hf Ta O O O O O V V O O O O O O V Ta O O O O O O V V O O V O", "tags": "0111111110000101010111011111001000110011111001111100000000010000100101112111222211211221122121221212212121112212111211221111212112112221212222211111111111111111111111111111", "positions_angstrom": [[6.223, 4.49, 6.61], [5.903, 4.252, 9.692], [8.355, 2.76, 10.729], [4.485, 4.807, 13.474], [8.575, 7.887, 12.714], [1.363, 5.835, 10.751], [0.99, 4.971, 9.437], [10.125, 7.566, 12.401], [10.509, 6.165, 11.632], [4.187, 0.811, 5.96], [7.568, 8.087, 6.061], [6.368, 3.982, 8.138], [7.666, 4.291, 5.862], [4.49, 8.483, 12.323], [9.73, 7.758, 7.542], [4.412, 2.23, 11.458], [4.166, 2.169, 8.154], [4.687, 3.346, 14.156], [9.373, 4.705, 7.797], [8.84, 2.389, 12.24], [3.279, 2.892, 14.856], [2.485, 0.3, 12.219], [4.89, 8.663, 6.415], [9.183, 1.586, 15.144], [7.281, 8.412, 11.888], [7.089, 7.166, 10.874], [7.138, 9.764, 10.971], [4.696, 3.457, 10.45], [3.679, 10.112, 8.253], [10.27, 10.38, 7.27], [7.387, 10.488, 9.516], [9.988, 9.17, 8.284], [6.169, 7.696, 6.87], [6.127, 0.39, 8.435], [5.819, 7.273, 9.889], [3.201, 5.674, 13.018], [9.416, 6.224, 5.513], [9.2, 7.764, 6.008], [9.709, 3.3, 10.083], [8.913, 10.366, 13.414], [3.69, 9.838, 12.801], [0.094, 8.739, 11.384], [1.385, 8.757, 10.401], [8.571, 9.499, 8.961], [10.389, 3.931, 8.809], [4.722, 8.21, 10.692], [7.941, 1.45, 9.909], [7.202, 3.889, 10.62], [2.027, 7.28, 10.384], [5.756, 3.356, 15.377], [9.216, 4.729, 6.166], [3.746, 9.859, 6.633], [6.428, 7.874, 8.494], [5.076, 3.48, 6.005], [2.205, 9.547, 6.092], [0.645, 10.102, 5.937], [0.906, 2.618, 6.267], [0.977, 9.071, 8.904], [0.717, 1.18, 5.465], [5.316, 5.762, 9.691], [3.995, 2.358, 6.534], [5.842, 6.102, 6.572], [2.51, 2.918, 6.141], [4.596, 0.791, 8.916], [4.756, 0.931, 10.516], [0.59, 2.769, 7.887], [10.373, 3.712, 5.59], [2.236, 10.041, 10.817], [10.183, 8.895, 5.242], [4.813, 1.24, 17.254], [5.17, 2.411, 12.888], [2.534, 5.132, 11.628], [9.842, 4.662, 22.737], [6.3, 0.383, 19.253], [8.09, 4.46, 18.52], [3.401, 6.174, 18.275], [1.093, 0.527, 23.03], [6.342, 8.435, 24.127], [2.838, 3.189, 24.13], [6.342, 9.909, 22.738], [6.452, 5.73, 18.857], [9.827, 2.068, 20.427], [6.341, 1.937, 22.545], [8.083, 3.063, 17.039], [1.163, 0.743, 20.905], [4.59, 1.892, 24.502], [1.092, 1.897, 24.503], [2.857, 3.759, 19.012], [6.299, 2.092, 20.425], [9.841, 3.191, 24.13], [2.843, 9.912, 22.744], [9.795, 7.133, 20.402], [6.338, 3.188, 24.129], [10.123, 3.187, 18.555], [1.092, 7.145, 24.503], [9.845, 8.44, 24.132], [8.044, 10.193, 15.211], [2.842, 1.939, 22.544], [4.822, 6.055, 20.809], [4.591, 0.525, 23.029], [4.589, 5.774, 23.023], [8.068, 9.928, 19.265], [6.345, 7.186, 22.54], [6.718, 8.238, 18.559], [8.087, 1.892, 24.501], [9.683, 1.709, 17.157], [0.483, 7.612, 13.789], [2.85, 2.262, 20.482], [8.092, 7.142, 24.496], [1.091, 5.779, 23.027], [6.55, 7.11, 20.415], [1.088, 4.339, 24.556], [8.095, 5.966, 20.894], [0.987, 3.28, 20.659], [0.574, 2.976, 14.111], [4.59, 4.334, 24.551], [1.021, 4.647, 19.168], [0.943, 5.944, 20.725], [9.848, 1.942, 22.546], [2.842, 8.438, 24.13], [1.428, 9.218, 18.044], [5.378, 6.67, 16.371], [6.462, 0.833, 15.096], [8.141, 0.775, 20.897], [8.09, 4.335, 24.552], [4.666, 3.35, 20.758], [9.844, 9.912, 22.743], [8.088, 8.524, 20.691], [8.108, 3.223, 20.209], [6.341, 4.659, 22.738], [4.369, 10.445, 18.732], [2.623, 0.916, 18.942], [4.593, 7.14, 24.496], [2.84, 7.189, 22.543], [9.852, 7.191, 22.544], [4.493, 0.864, 20.789], [8.09, 5.774, 23.025], [9.402, 8.388, 18.493], [2.838, 4.662, 22.741], [8.091, 0.524, 23.03], [4.594, 9.582, 24.554], [8.09, 9.584, 24.555], [1.094, 9.588, 24.56], [4.651, 4.747, 19.288], [9.963, 1.437, 13.421], [3.157, 9.15, 20.044], [9.918, 5.42, 14.674], [3.664, 7.218, 12.9], [2.895, 1.851, 11.903], [2.68, 7.266, 15.837], [6.902, 7.223, 17.029], [1.675, 9.81, 19.79], [1.294, 4.554, 16.439], [4.154, 8.868, 17.529], [9.952, 9.939, 16.246], [7.463, 8.39, 15.915], [7.972, 5.973, 16.909], [9.777, 0.632, 18.925], [10.532, 8.678, 17.234], [6.358, 1.991, 16.588], [0.217, 7.178, 16.504], [9.722, 5.693, 18.885], [6.018, 8.54, 12.928], [1.104, 0.473, 13.055], [2.033, 5.406, 14.101], [7.835, 0.544, 17.188], [3.802, 7.266, 17.001], [1.626, 3.2, 15.457], [1.108, 1.921, 16.447], [0.562, 8.761, 20.48], [0.706, 6.266, 14.957], [6.052, 3.215, 18.579]]}, "run_times": ["melt and quench of 2 cells with the learned potential PET-MAD, 64 runs (172 atoms): 4,335 to 5,712 s each on 4 vCPUs (AMD EPYC).", "r²SCAN relaxation, 128 runs (172 atoms): 114 to 1,247 s each on 16 vCPUs (AMD EPYC, Intel Xeon).", "HSE06 single point, 4 runs (172 atoms): 740 to 2,369 s each on 16 vCPUs (AMD EPYC, Intel Xeon)."]}